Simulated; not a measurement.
{"formula": "Sc2Sn3Bi", "space_group": "I4_1/amd", "property": "Mössbauer parameters", "of": {"nucleus": "119Sn"}, "method": {"name": "r²SCAN", "program": "dft", "known_error": "In our tests its isomer shifts missed 27 measured ones by 0.12 mm/s on average, and its splittings were typically a quarter off, and too large for tin(II)."}, "notes": ["The parameters are for atoms at rest. Velocities are for the γ ray of 23.87 keV. The splitting has the sign of eQVzz, for the excited level's tabulated quadrupole moment Q of −132 mb (Stone, IAEA, INDC(NDS)-0833, 2021). A site's number counts its element's sites in the structure's order.", "The isomer shift is against CaSnO₃ or SnO₂, from the density at the nucleus by a straight line that is fitted to the measured shifts of 27 sites. How well it ranks similar crystals hasn't been tested.", "Spin–orbit coupling is left out, which can move the gradients at and beside Sn and Bi. In our tests it moved some heavy elements' by next to nothing, and Bi's in Bi₂Se₃ by over half.", "The remaining notes are on the crystal's structure and ground state.", "r²SCAN puts grey tin, the reference for Sn, about 0.1 eV per atom too far below white tin, the metal (against the real difference in Mehl et al., arXiv:2010.07168). So a metal's formation energy can be about 0.1 eV too high for each Sn atom, as our fit to measured intermetallics also finds, with a wide scatter. That changes its energy above the hull only where elemental Sn is a competing phase."], "structure": {"origin_choice": 2, "cell": {"a": 4.315, "c": 31.816}, "sites": [["Sc", "8e", 0, 0.25, 0.2008], ["Sn", "4a", 0, 0.75, 0.125], ["Sn", "8e", 0, 0.25, 0.0315], ["Bi", "4b", 0, 0.25, 0.375]], "relaxed_in": "r²SCAN", "starting_structure": "a calculated one, made by putting other elements into a structure from the Materials Project or the Crystallography Open Database and relaxing it with the learned potential PET-OMat"}, "values": {"sites": {"Sn1": {"isomer_shift_mm_per_s": 2.37, "quadrupole_splitting_mm_per_s": 1.23, "Vzz_1e21_V_per_m2": -14.8, "asymmetry": 0, "Vzz_axis": "along c"}, "Sn2": {"isomer_shift_mm_per_s": 2.16, "quadrupole_splitting_mm_per_s": -1.47, "Vzz_1e21_V_per_m2": 16.4, "asymmetry": 0.7, "Vzz_axis": "along c"}}, "mean_isomer_shift_mm_per_s": 2.23}, "ground_state": {"method": "r²SCAN", "program": "dft", "energy_above_hull_meV_per_atom": 82, "magnetic_order": "none"}, "notes_on_the_results": {"notes": ["By Löwdin's projections, Sn1's valence shell holds 1.56 s and 2.71 p electrons, of which the p orbital along the axis of Vzz holds 1.08 electrons, and the two across it 0.81 each on average; Sn2's valence shell holds 1.50 s and 2.93 p electrons, of which the p orbital along the axis of Vzz holds 0.83 electrons, and the two across it 1.05 each on average. These counts move charge from anions to cations, so they compare only between sites with like neighbours, and to about 0.03 electron. In our tests such counts followed large changes of a gradient, but not always those of about 10%. In a few test crystals an s electron was worth about +3.6 mm/s of shift, and a p electron −0.4."]}, "run_times": {"this_property": ["r²SCAN single point with electric field gradients (12 atoms, 675 k-points): 11 s on 16 vCPUs (AMD EPYC).", "r²SCAN single point with electric field gradients (12 atoms, 288 k-points): 19 s on 4 vCPUs (AMD EPYC).", "r²SCAN single point (12 atoms, 288 k-points): 34 s on 4 vCPUs (AMD EPYC).", "Together these used 6.5 vCPU-minutes."]}}